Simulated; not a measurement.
{"formula": "LaZnPO", "space_group": "P4/nmm", "property": "point defect", "of": {"defect": "Li on Zn's site"}, "method": {"name": "r²SCAN supercell at one k-point, searched from several starting structures in PBEsol, corrected for its size, and set against HSE06's band edges", "program": "VASP 6.6.1, with our DFT code for the band edges and the permittivity, and pydefect 0.10.1 for the correction", "known_error": "Twenty-four acceptors' levels were 0.26 eV from measured ones on average, and mostly too deep; formation energies were 0.5 eV off for Schottky and Frenkel pairs, nearly all in halides, and a like calculation of neutral oxygen vacancies was 0.8 eV off."}, "notes": ["Charges from +1 to −1 were calculated, in a supercell of 64 atoms whose images lie 11.4 Å apart. There, at one mean-value k-point, away from Γ, VASP relaxed eight defect structures with PBEsol, and then, with r²SCAN, the best at each charge that the defect held. A relaxation stops, often at its first step in the second functional, once it is predicted to gain under 4 meV more in the first or 8 meV in the second, and that gain is counted. One that runs out of steps may have up to 50 meV left. The size correction (after Kumagai and Oba) uses a static permittivity of 19 to 26 by axis.", "Only the nearest neighbours are listed, so longer bonds may be left out."], "caution": "Some of these results are doubtful; see the notes after them.", "values": {"host_band_gap_eV": 1.43, "stable_charges": [0, -1], "transition_levels": [{"charges": "0/-1", "above_valence_band_eV": 0.02, "below_conduction_band_eV": 1.42, "kind": "shallow acceptor"}], "formation_energy_with_fermi_level_at_valence_band_top_eV": {"0": 0.39, "-1": 0.41}, "formation_energy_with_fermi_level_in_mid_gap_eV": -0.31, "growth_for_these_energies": {"favours_the_defect": "most", "chemical_potentials_from_elements_at_0_K_eV": {"Li": -0.81, "Zn": -0.37}, "in_equilibrium_with": ["solid La₂O₃ from the Materials Project", "solid LaP from the Materials Project", "solid Li₂O from the Materials Project", "solid Li₃PO₄ from the Materials Project"]}}, "structure": {"origin_choice": 2, "cell": {"a": 4.028, "c": 8.94}, "sites": [["La", "2c", 0.25, 0.25, 0.3608], ["Zn", "2a", 0.75, 0.25, 0], ["P", "2c", 0.25, 0.25, 0.8388], ["O", "2b", 0.75, 0.25, 0.5]], "relaxed_in": "r²SCAN", "starting_structure": "a calculated one from the Materials Project"}, "ground_state": {"method": "r²SCAN", "program": "our DFT code", "energy_above_hull_meV_per_atom": 0, "magnetic_order": "none"}, "notes_on_the_results": {"notes": ["Aligned by the mean electrostatic potential, HSE06's valence-band top lies 0.29 eV below r²SCAN's, and its conduction-band bottom 0.22 eV above r²SCAN's, whose gap is 0.93 eV with the supercell's settings. Unless it is said below, a deep level stays put while those edges move, so its depth changes by that edge's shift.", "The level (0/−1) is shallow: no deeper state of its hole was found by a search that began in PBEsol, and a hydrogen-like model with a calculated band mass of 0.72 free-electron masses binds it by roughly 0.017 eV.", "At a charge of −1, it has 4 P at 2.54 Å and 4 Zn at 2.78 Å, where Zn had 4 P at 2.48 Å and 4 Zn at 2.85 Å.", "Much of the conduction-band bottom lies on La, whose 4f levels r²SCAN misplaces, so the defect's levels are less sure than usual.", "With the Fermi level at the valence-band top, the formation energy is 3.95 eV at a charge of +1. By these runs that charge is never stable, and in a larger cell the defect may not keep it.", "O₂ is taken as no richer than at 1000 K and 1 bar, and all else is at 0 K. With the Fermi level less than 1.02 eV below the conduction-band bottom its energy is below zero, so it would form until it had pushed the Fermi level back.", "The remaining notes are on the crystal's structure and ground state.", "At its size, the gap in r²SCAN is typically 20 to 40% too narrow, by our tests, and can be under half the real one."]}, "run_times": {"this_property": ["Our DFT code, r²SCAN single point (8 atoms, 64 k-points): 7 s on 4 vCPUs (AMD EPYC).", "Our DFT code, HSE06 single point with band energies (8 atoms, 147 k-points, bands at 2 k-points): 52 s on 16 vCPUs (AMD EPYC).", "Our DFT code, r²SCAN single point with band energies (8 atoms, 128 k-points, bands at 4 k-points): 7 s on 4 vCPUs (AMD EPYC).", "Our DFT code, r²SCAN DFPT Γ-point phonons, permittivity and Born charges with their ground state (8 atoms, 144 k-points, 486-point k-mesh for the density and further k-points of its own for the field's response): 33 s on 16 vCPUs (AMD EPYC).", "pydefect, finite-size charge corrections, 7 runs: 2 s each on 4 vCPUs (AMD EPYC), summing to 14 s.", "Its runs, timed or not, include those on the perfect crystal, and any on an element, but not those behind its hull of competing phases."]}}